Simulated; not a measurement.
{"formula": "Rb2Pu3TiO12", "space_group": "R-3m", "property": "relaxed structure and formation energy", "method": {"name": "r²SCAN", "program": "dft", "known_error": "On compounds of Pa to Cm in our tests, with or without rVV10, it missed over 50 measured formation enthalpies by 0.07 to 0.08 eV per atom and 147 volumes by 2.2% on average."}, "notes": ["A learned potential took the relaxation's first steps, and DFT finished it. No distortion of lower symmetry was looked for, except any that an order of spins or orbitals brings, so the crystal may be unstable against one.", "The values with spin–orbit coupling rest on a further run, with no atom moved and the spins started along c. All the others leave it out. With Pa to Cm we haven't tested the coupling's effect on the formation energy against measurement, and it can differ much between functionals and between programs.", "The hull is built from a list of measured and predicted phases of these elements, in the same method. Most of those were relaxed by a learned potential and then loosely by DFT, which in a few left the potential's cell as it was.", "In our tests the cohesive energies of 22 transition metals missed by 0.4 eV per atom on average, and a compound carries its elements' errors in proportion.", "In our tests the cohesive energies of Th to Cm missed by up to 1 eV per atom.", "The density takes Pu's mass number as 244.", "A label such as O1 counts that element's sites, in the structure's order.", "Our list of phases has no other structure of this formula, so none was compared.", "A partly filled 5f shell has several states in r²SCAN, and a calculation can end in one that is up to 0.1 eV per atom above the lowest, with another gap and another ranking of the magnetic orders.", "The moments on plutonium are the spins alone, without the orbital moment, which opposes the spin and is usually as large or larger. The real moments on plutonium, and their order, may be quite different, or they may vanish.", "Plutonium has no stable isotope, so this crystal is radioactive.", "Its gap is called direct or indirect in the zone of the magnetic cell, which is twice as large as the crystal's primitive cell and folds its bands. r²SCAN puts the filled 5f levels of plutonium too high and the empty ones too low, so the real gap may be much wider than r²SCAN's, as it was by 1.5 to 2 eV in our tests of three dioxides.", "Its band edges weren't searched for again with spin–orbit coupling, so its gap with that may be too wide. Its two gaps alone don't show whether spin–orbit coupling has inverted the bands.", "With spin–orbit coupling a gap in r²SCAN is usually too narrow, unless the bands are inverted, so it needn't be nearer the real one than the gap without.", "r²SCAN can choose the wrong magnetic order, or give one to a crystal that really has none."], "caution": "Some of these results are doubtful; see the notes after them.", "structure": {"cell": {"a": 7.74, "c": 17.66}, "sites": [["Rb", "6c", 0, 0, 0.3662], ["Pu", "9d", 0.5, 0, 0.5], ["Ti", "3a", 0, 0, 0], ["O", "18h", 0.1204, 0.8796, 0.9387], ["O", "18h", 0.1283, 0.8717, 0.1982]], "relaxed_in": "r²SCAN", "before_relaxation": {"source": "a calculated one from the Alexandria database", "space_group": "R-3m", "cell": {"a": 7.81, "c": 17.9}, "sites": [["Rb", "6c", 0, 0, 0.3672], ["Pu", "9d", 0.5, 0, 0.5], ["Ti", "3a", 0, 0, 0], ["O", "18h", 0.1211, 0.8789, 0.939], ["O", "18h", 0.1271, 0.8729, 0.1956]]}}, "values": {"formation_energy_eV_per_atom": -2.645, "energy_above_hull_meV_per_atom": 114, "cohesive_energy_eV_per_atom": 5.42, "band_gap_eV": 0.52, "gap_is_direct": true, "least_direct_gap_eV": 0.52, "density_g_per_cm3": 6.21, "volume_Å3_per_atom": 16.97, "magnetic_order": "antiferromagnetic", "kind_of_order_is_decided_in_this_method": false, "net_moment_μB_per_formula_unit": 0.0, "formation_energy_with_spin_orbit_eV_per_atom": -2.725, "band_gap_with_spin_orbit_eV": 0.25, "dimensions_of_bonding": 3, "is_polar": false, "nearest_neighbours_Å": {"Ti–O": 1.94, "Pu–O": 1.96, "Rb–O": 3.29}, "neighbours": {"Rb": "9 O (3 at 3.29, 3 at 3.30 and 3 at 3.43 Å) [9 more O at 3.95 to 4.01 Å]", "Pu": "6 O (2 at 1.96 and 4 at 2.10 Å) [PuO₆ octahedron]", "Ti": "6 O at 1.94 Å [TiO₆ octahedron]", "O1": "1 Ti at 1.94 Å, 1 Pu at 1.96 Å and 1 Rb at 3.30 Å", "O2": "2 Pu at 2.10 Å (134° apart) and 2 Rb at 3.29 and 3.43 Å"}, "shortest_distances_of_other_pairs_Å": {"Pu–Ti": 3.7, "Pu–Pu": 3.87}, "lowest_mixture_of_other_formulas": [{"formula": "RbPuO4", "space_group": "P2_1/c", "share_of_atoms": 0.667, "formation_energy_eV_per_atom": -2.411, "structure_is_by_analogy": true}, {"formula": "PuO2", "space_group": "Fm-3m", "share_of_atoms": 0.167, "formation_energy_eV_per_atom": -3.581, "structure_is_from": "the Materials Project"}, {"formula": "TiO2", "space_group": "I4_1/amd", "share_of_atoms": 0.167, "formation_energy_eV_per_atom": -3.326, "structure_is_from": "the Materials Project"}], "energy_above_that_mixture_meV_per_atom": 114}, "notes_on_the_results": {"notes": ["Through its 6 O, Pu shares corners with 4 Pu (Pu–O–Pu 134°) and 2 Ti. Through its 6 O, Ti shares corners with 6 Pu. That count leaves out Rb.", "The formation energy is relative to bcc Rb, distorted δ-Pu (not its usual form, antiferromagnetic in r²SCAN, unlike the real metal), ω-Ti (lower in r²SCAN than its usual form) and O₂ molecules.", "The TiO₂ in the mixture lies 14 meV per atom below its usual form, which is in space group P4_2/mnm (COD 9001681).", "The magnetic order is undecided, since the lowest states are too close to rank with confidence.", "The gap depends on the order: in r²SCAN and on the same k-points, another state, with a net moment of 6.0 μB per formula unit, has a gap that is 0.09 eV narrower."]}, "run_times": {"relaxation_and_ground_state": ["The learned potential PET-OMat, first guess at the structure, which DFT may not use (18 atoms): 14 s on 4 vCPUs (AMD EPYC).", "r²SCAN single point, 4 runs (18 atoms): from 26 s (50 k-points, light settings) to 69 s (4×4×4 k-mesh, spin-polarised, light settings) on 4 vCPUs (Intel Xeon), summing to 3.4 min.", "r²SCAN single point, 19 runs (spin-polarised): from 25 s (36 atoms, 25 k-points, light settings) to 8.4 min (72 atoms, 16 k-points, light settings) on 16 vCPUs (Intel Xeon), summing to 44 min.", "r²SCAN relaxation (18 atoms, 4×4×4 k-mesh, spin-polarised, 7 steps): 74 s on 16 vCPUs (Intel Xeon).", "r²SCAN single point with band energies, 4 runs (36 atoms, spin-polarised): from 54 s (25 k-points, bands at 9 k-points) to 3.7 min (98 k-points, bands at 40 k-points) on 16 vCPUs (Intel Xeon), summing to 9.0 min.", "r²SCAN+SOC single point with band energies (36 atoms, 25 k-points, bands at 9 k-points): 7.8 min on 16 vCPUs (Intel Xeon).", "Together these used 17 vCPU-hours."]}}